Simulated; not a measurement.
{"formula": "C15H16O5", "space_group": "P-1", "property": "refractive index and optical absorption", "method": {"name": "r²SCAN+rVV10 by independent particles, moved to HSE06's gap, without excitons, local fields, phonons or spin–orbit coupling", "program": "dft", "known_error": "In our tests on three crystals of molecules or rare-gas atoms the refractive index was 6 to 9% too high, partly because their relaxed cells are denser than the measured ones."}, "notes": ["Local fields, which are strong in a molecule or a molecular ion, would lower the index most along its bonds, and can halve the birefringence, though they hardly changed a carbonate's.", "The onsets rest on HSE06's gap, which is too narrow in such crystals, and leave out excitons, which lower a real edge and so take back much of that error, or reverse it. In our two tests, that gap lay 0.3 and 0.4 eV above the measured edge of absorption.", "Coordinates of k are in the reciprocal axes of the conventional cell.", "The remaining notes are on the crystal's structure and ground state.", "In a crystal of molecules, the gap in r²SCAN+rVV10 was typically 35 to 45% narrower than by G₀W₀ in our tests."], "caution": "Some of these results are doubtful; see the notes after them.", "structure": {"cell": {"a": 7.13, "b": 8.935, "c": 10.482, "alpha": 95.27, "beta": 89.62, "gamma": 107.54}, "sites": [["C", "2i", 0.0045, 0.1792, 0.2097], ["C", "2i", 0.0069, 0.6967, 0.426], ["C", "2i", 0.0261, 0.2387, 0.8682], ["C", "2i", 0.0329, 0.336, 0.1779], ["C", "2i", 0.0578, 0.1421, 0.7476], ["C", "2i", 0.1306, 0.9846, 0.2955], ["C", "2i", 0.1406, 0.2401, 0.6367], ["C", "2i", 0.1583, 0.1341, 0.2703], ["C", "2i", 0.1795, 0.9302, 0.8099], ["C", "2i", 0.1835, 0.8349, 0.4746], ["C", "2i", 0.2784, 0.9298, 0.3639], ["C", "2i", 0.307, 0.7406, 0.8931], ["C", "2i", 0.3388, 0.8898, 0.8611], ["C", "2i", 0.4529, 0.6786, 0.9519], ["C", "2i", 0.4691, 0.3954, 0.6128], ["H", "2i", 0.0314, 0.8411, 0.0582], ["H", "2i", 0.0651, 0.3693, 0.495], ["H", "2i", 0.0529, 0.6149, 0.3576], ["H", "2i", 0.0785, 0.6976, 0.1495], ["H", "2i", 0.1638, 0.3253, 0.9024], ["H", "2i", 0.1341, 0.9114, 0.5457], ["H", "2i", 0.1919, 0.1657, 0.565], ["H", "2i", 0.2945, 0.2246, 0.2994], ["H", "2i", 0.2906, 0.792, 0.5214], ["H", "2i", 0.3379, 0.8537, 0.2975], ["H", "2i", 0.4017, 0.0319, 0.3978], ["H", "2i", 0.3953, 0.6279, 0.0406], ["H", "2i", 0.4099, 0.5112, 0.3382], ["H", "2i", 0.4823, 0.976, 0.8753], ["H", "2i", 0.4086, 0.2284, 0.028], ["H", "2i", 0.4808, 0.5847, 0.8874], ["O", "2i", 0.1295, 0.632, 0.8742], ["O", "2i", 0.1835, 0.4471, 0.1908], ["O", "2i", 0.2183, 0.0773, 0.7788], ["O", "2i", 0.3103, 0.3672, 0.6858], ["O", "2i", 0.4785, 0.3266, 0.5093]], "relaxed_in": "r²SCAN+rVV10", "starting_structure": "a measured one from the Crystallography Open Database"}, "values": {"refractive_index_at_long_wavelengths": 1.73, "electronic_permittivity": 2.99, "refractive_index_at_589_nm": 1.78, "refractive_index_at_589_nm_by_polarisation": {"at 25° from c": 1.58, "at 41° from a": 1.82, "at 27° from b": 1.93}, "birefringence_at_long_wavelengths": 0.279, "birefringence_at_589_nm": 0.351, "abbe_number": 15, "onset_of_direct_absorption_at_1_per_μm_eV": 3.51, "onset_above_band_gap_eV": 0.03, "onset_of_direct_absorption_at_10_per_μm_eV": 3.53, "direct_absorption_at_589_nm_per_μm": 0, "efficiency_of_an_ideal_solar_cell_0.5_μm_thick_by_direct_absorption_percent": 1.0}, "ground_state": {"method": "r²SCAN+rVV10", "program": "dft", "energy_above_hull_meV_per_atom": 198, "magnetic_order": "none"}, "notes_on_the_results": {"notes": ["Every transition is moved up by 0.76 eV, which makes the least direct gap 3.51 eV, as in HSE06. The band gap in HSE06 is 3.47 eV, and without phonons nothing is absorbed between the two.", "The transition across r²SCAN+rVV10's least direct gap, at a point near k = (0.42, 0.35, −0.45), is weak: its Kane energy 2|p|²/m is 0.32 eV, as a mean over polarisations. The first transition at that point whose mean Kane energy is 1 eV or more lies 1.46 eV higher. But absorption is strong just above that gap, so the transition across the least direct gap doesn't describe the edge.", "Some polarisation reaches 1 per μm at 3.51 eV, but from 3.91 to 4.56 eV none does, and only at 6.08 eV do they all. The first polarisation lies at 28° from a and the last at 22° from a, 48° apart. In between, the strongest absorption falls back to 0.00 per μm, at 3.91 eV.", "Up to 11 eV, the mean ε₂, smoothed by 0.1 eV, has 5 peaks, of which the lowest in energy and the most prominent are 3.3 at 3.6 eV, 4.8 at 5.0 eV, 1.5 at 6.2 eV and 1.6 at 7.2 eV.", "A weaker band lies below the main absorption, and the onset at 1 per μm may be either's.", "The remaining notes are on the crystal's structure and ground state.", "Its volume ends 8% smaller than in the measured structure from which it began. The calculation leaves out thermal and zero-point expansion."]}, "run_times": {"this_property": ["HSE06 single point with band energies (72 atoms, 18 k-points, bands at 8 k-points): 52 s on 32 vCPUs (Intel Xeon).", "r²SCAN+rVV10 single point with independent-particle optics (72 atoms, 32 k-points, 268 bands, k·p interpolation between the k-points): 65 s on 16 vCPUs (Intel Xeon).", "r²SCAN+rVV10 single point with independent-particle optics (72 atoms, 32 k-points, 1 k-point for the optics, 98 empty bands): 23 s on 16 vCPUs (AMD EPYC).", "Together these used 51 vCPU-minutes."]}}